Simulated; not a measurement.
{"formula": "Rb4KF6", "space_group": "R-3c", "property": "band gap", "method": {"name": "HSE06, without phonons or spin–orbit coupling", "program": "dft", "known_error": "In our tests HSE06 and r²SCAN disagreed on which magnets are half-metals, as on Co₂MnSi and Co₂FeSi, and we have no test of one spin's gap against measurement."}, "notes": ["HSE06 exaggerates a metal's splitting of the spins, and can make a half-metal of one that really has no such gap, or no moments.", "The calculation keeps the crystal's symmetry, so it could miss a gap that needs orbitals or charges to order, or atoms to pair.", "The remaining notes are on the crystal's structure and ground state.", "r²SCAN can give a metal moments that are too large, or that the real one lacks, and can choose the wrong order."], "caution": "The crystal's structure or ground state is in some doubt; see the notes after the results.", "structure": {"cell": {"a": 10.797, "c": 13.74}, "sites": [["Rb", "6a", 0, 0, 0.25], ["Rb", "18e", 0.3736, 0, 0.25], ["K", "6b", 0, 0, 0], ["F", "36f", 0.0195, 0.1971, 0.3894]], "relaxed_in": "r²SCAN", "starting_structure": "a calculated one from the Alexandria database"}, "values": {"band_gap_eV": 0.0, "gap_of_one_spin_eV": 8.53, "sizes_of_the_largest_moments_within_atomic_spheres_μB": {"F": 0.17}}, "ground_state": {"method": "r²SCAN", "program": "dft", "energy_above_hull_meV_per_atom": 66, "band_gap_eV": 0.0, "magnetic_order": "ferromagnetic", "kind_of_order_is_decided_in_this_method": false}, "notes_on_the_results": {"notes": ["The bands touch, cross or nearly do, so any gap is under 0.05 eV.", "The band edges aren't followed once the gap has closed, so how far the bands overlap or have crossed is unknown.", "It is a half-metal in HSE06: the majority spin has a gap of 8.53 eV, with the Fermi level about 1.1 eV above the gap's lower edge.", "In r²SCAN it is a half-metal too.", "The remaining notes are on the crystal's structure and ground state.", "The magnetic order is undecided, since the lowest states are too close to rank with confidence.", "The ground state's Fermi level lies less than 0.1 eV below a gap of about 6.7 eV, with 2 holes between them for every 22 atoms. The crystal's carriers and moments are those of holes in its anions' p bands. A functional without exact exchange spreads such holes too far, and so can a hybrid on the same symmetric structure. A real crystal would probably trap them, on single anions or in bonds between two, and not be a magnetic metal."]}, "run_times": {"this_property": ["HSE06 single point with band energies (22 atoms, 32 k-points, bands at 3 k-points, spin-polarised): 2.4 min on 16 vCPUs (Intel Xeon)."]}}